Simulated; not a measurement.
{"formula": "HgAsP", "space_group": "R3m", "property": "band gap under pressure", "method": {"name": "r²SCAN+rVV10, from cells of slightly less and more volume with the shape and atoms relaxed, at 0 K", "program": "dft", "known_error": "In our tests of r²SCAN on nine mostly stiff crystals without moments, the gap's dE/d ln V was on average 1.0 eV from the measured one and its dE/dP 7 meV per GPa, though a soft crystal's error per GPa can be many times that."}, "notes": ["Its molecules, chains or layers are only weakly bound to one another, so the modulus, and any slope per GPa, is rough.", "The slopes leave out spin–orbit coupling, which can change them.", "The remaining notes are on the crystal's structure and ground state.", "Without spin–orbit coupling, a narrow gap in r²SCAN+rVV10 of a compound of Sb, Te, Hg or Tl can be too wide as well as too narrow."], "structure": {"cell": {"a": 3.413, "c": 22.104}, "sites": [["Hg", "3a", 0, 0, 0], ["As", "3a", 0, 0, 0.1948], ["P", "3a", 0, 0, 0.4689]], "relaxed_in": "r²SCAN+rVV10", "starting_structure": "a calculated one from the Alexandria database"}, "values": {"gap_slope_with_pressure_meV_per_GPa": -270, "gap_slope_with_log_volume_eV": 6.63, "least_direct_gap_slope_with_log_volume_eV": 1.73, "hydrostatic_bulk_modulus_GPa": 24.6}, "ground_state": {"method": "r²SCAN+rVV10", "program": "dft", "energy_above_hull_meV_per_atom": 63, "band_gap_eV": 0.58, "band_gap_with_spin_orbit_eV": 0.54, "magnetic_order": "none"}, "notes_on_the_results": {"notes": ["With 2% less and more volume (steps of 0.02 in ln V), and the shape and atoms relaxed, the pressure changes by +0.53 and −0.46 GPa, which is a bulk modulus of 24.6 GPa. Each 1% of volume changes a by 0.13% and c by 0.73%.", "The r²SCAN+rVV10 gap changes by −137 meV when squeezed and by +128 meV when stretched, so dE/d ln V is 6.63 eV and dE/dP is −269.9 meV per GPa.", "The least direct gap changes by −36 meV when squeezed and by +34 meV when stretched, so its dE/d ln V is 1.73 eV and its dE/dP is −70.5 meV per GPa.", "The remaining notes are on the crystal's structure and ground state.", "The crystal's relaxation began in space group Cm with 3 atoms in the primitive cell, and ended within 0.03 Å of the higher symmetry of space group R3m."]}, "run_times": {"this_property": ["r²SCAN+rVV10 relaxation in a fixed cell, 7 runs (3 atoms, 540 k-points): from 8 s (1 step) to 25 s (4 steps) on 16 vCPUs (AMD EPYC), summing to 99 s.", "r²SCAN+rVV10 single point with band energies, 3 runs (3 atoms, 288 k-points): from 10 s (bands at 85 k-points) to 11 s (bands at 86 k-points) on 4 vCPUs (AMD EPYC), summing to 32 s.", "Together these used 29 vCPU-minutes."]}}